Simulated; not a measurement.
{"formula": "Bi3InO6", "space_group": "R-3", "property": "lattice thermal conductivity", "of": {"temperature_K": 600}, "method": {"name": "the phonons' Boltzmann equation with three-phonon, four-phonon and isotope scattering, and wave-like tunnelling between branches, on forces from r²SCAN", "program": "The DFT code, phono3py 4.13 and FourPhonon 1.3, with our own scripts for the force constants", "known_error": "In our tests near 300 K, some in PBEsol, crystals that were too anharmonic for this method or had imaginary modes came out at 0.3 to 4 times the measured value."}, "notes": ["The crystal is taken as perfectly ordered, and any mixing of its elements on one kind of site, as in a solid solution, would usually lower the conductivity, and greatly if their masses differ widely.", "An element's sites are numbered in the order in which the structure lists them.", "Wavevectors q are in the reciprocal axes of the conventional cell.", "The vibrations are calculated without spin–orbit coupling, which can shift them with such heavy atoms.", "The remaining notes are on the crystal's structure and ground state.", "With spin–orbit coupling a gap in r²SCAN is usually too narrow, so it needn't be nearer the real one than the gap without."], "caution": "Some of these results are doubtful; see the notes after them.", "structure": {"cell": {"a": 10.327, "c": 10.749}, "sites": [["Bi", "18f", 0.05, 0.2571, 0.2031], ["In", "3a", 0, 0, 0], ["In", "3b", 0, 0, 0.5], ["O", "18f", 0.0202, 0.1725, 0.8715], ["O", "18f", 0.0562, 0.2017, 0.3936]], "relaxed_in": "r²SCAN", "starting_structure": "a calculated one from the Alexandria database"}, "values": {"conductivity_W_per_m_K": null}, "ground_state": {"method": "r²SCAN", "program": "dft", "energy_above_hull_meV_per_atom": 59, "magnetic_order": "none"}, "notes_on_the_results": {"notes": ["The conductivity isn't settled, since at 600 K the calculated widths of its phonons are on average 27.8% of their frequencies, counting none as over 100%, and we trust this perturbation theory only up to 8%. Without four-phonon scattering, whose calculated rates are unsure once they are so high, the mean width would be 17.6%. The fitted force constants give no imaginary phonon.", "The solution itself came to 0.98 W/(m K), as a mean over directions. That and the figures below may be far off, and count as no values. In our tests, crystals that were too anharmonic mostly came out at 0.4 to 0.9 times their measured conductivities, but CuI at 4 times. The force constants were fitted to the forces in 70 randomly displaced supercells, with Born charges found by perturbation theory with r²SCAN.", "By direction, the solution came to 1.00 W/(m K) in the plane of a and b, and 0.94 along c.", "The heat capacity is 2.40 MJ/(m³ K). In displacements as large as classical thermal motion's, the cubic forces are 24% of the harmonic ones. The strongest bonds set that figure, which says little of a loosely held atom. Over all the modes, most of which carry little heat, the phonons' widths are on average 27.8% of their frequencies, and would be 17.6% without four-phonon scattering. Four-phonon collisions make 40% of the scattering of those that carry the heat.", "Half of the heat is carried by phonons below 35 cm⁻¹, and nine tenths below 398, in a spectrum that reaches 629. Half is carried by free paths of over 2.8 nm, in modes that hold 0.67% of the heat capacity. Half is carried by phonons that are faster than 1.8 km/s, and half by those that live longer than 1.6 ps. These medians follow whichever modes still carry the heat, so more scattering can raise them.", "By frequency, in steps of 50 cm⁻¹ from zero, the shares of the heat are 60, 10, 6, 5, 3, 2, 3, 2, 3 and 2%, with 4% above 500. By branch, counted from the lowest at each wavevector, the first 6 carry 15, 22, 22, 1, 1 and 1%, and the other 54 together 37%.", "These are the 8 modes with the largest shares of the heat on this mesh of 375 wavevectors, each with its number of equivalent wavevectors, its frequency, speed and lifetime, and their joint share: branch 3 at q = (1/5, 0, 0), ×6, 26 cm⁻¹, 3.3 km/s, 2.9 ps, 6.0%; branch 3 at q = (0, 0, 1/5), ×2, 22 cm⁻¹, 3.4 km/s, 8.9 ps, 5.5%; branch 2 at q = (1/5, 0, 0), ×6, 16 cm⁻¹, 2.1 km/s, 6.0 ps, 5.0%; branch 3 at q = (0, 1/5, 1/5), ×6, 35 cm⁻¹, 3.3 km/s, 2.3 ps, 3.8%; branch 3 at q = (1/5, 0, 1/5), ×6, 34 cm⁻¹, 3.2 km/s, 2.1 ps, 3.3%; branch 2 at q = (0, 1/5, 1/5), ×6, 19 cm⁻¹, 2.0 km/s, 4.6 ps, 2.9%; branch 1 at q = (1/5, 0, 0), ×6, 13 cm⁻¹, 1.8 km/s, 4.3 ps, 2.6%; branch 1 at q = (1/5, 0, 1/5), ×6, 17 cm⁻¹, 1.7 km/s, 5.2 ps, 2.4%. The modes nearest Γ also stand for the longer waves that the mesh misses, so their shares, and those of the lowest frequencies, depend on the mesh. The four-phonon rates are sampled at random, so the lifetime and share of a mode that is scattered mostly that way can be far off.", "It would be 18% higher without four-phonon scattering, the same with one isotope of each element, and the same by relaxation times. Tunnelling between modes gives 79% of it, or 0.78 W/(m K), which is left out of the shares of the heat above. Our own correction for the longest sound waves, which phono3py's mesh samples poorly, gives 3% of the conductivity. In grains of 100 nm, whose walls scatter every phonon, it is 0.97 W/(m K), or 99% as much. Of the heat in those grains, tunnelling aside, half is carried below 36 cm⁻¹ and nine tenths below 409, and the lowest three branches carry 57%. With the bulk crystal's tunnelling, the conductivity within such a grain is 0.99 W/(m K) along a, 0.99 along b and 0.92 along c. Tunnelling isn't calculated again for the mean values without four-phonon scattering, with one isotope of each element and in grains, but is held at 0.78 W/(m K).", "By the fitted force constants, the lowest optical mode at Γ is 49 cm⁻¹, with 76% of its kinetic energy on Bi and 16% on In (14% on In1); and the lowest mode of the waves that double the cell, at q = (0, 0, 3/2), is 32 cm⁻¹, moving the atoms mostly perpendicular to c, with 80% of its kinetic energy on Bi and 20% on O (11% on O2). Under 40 cm⁻¹ the fit can be off by tens of cm⁻¹, and can hide a weak instability.", "At 600 K its phonons are strongly damped. Heat then also shifts their frequencies, which is left out, and can change the value by a third or more.", "A separate calculation of its harmonic spectrum, by frozen waves, found no imaginary mode at its own wavevectors.", "The remaining notes are on the crystal's structure and ground state.", "Without spin–orbit coupling, a wide gap in r²SCAN of an oxide of Bi is typically within about 10% of the measured edge of absorption."]}, "run_times": {"this_property": ["Drawing of randomly displaced supercells: 2 s on 4 vCPUs (AMD EPYC).", "r²SCAN single point, 62 runs: from 11 s (100 atoms, 2 k-points) to 41 s (100 atoms, 2×2×2 k-mesh) on 16 vCPUs (AMD EPYC), summing to 21 min.", "r²SCAN single point, 12 runs (60 atoms, 4 k-points): 31 to 37 s each on 4 vCPUs (AMD EPYC), summing to 7.0 min.", "r²SCAN DFPT permittivity and Born charges with their ground state (20 atoms, 54 k-points, further k-points of its own for the field's response): 16 s on 16 vCPUs (AMD EPYC).", "phono3py and FourPhonon, phonon Boltzmann transport with three-phonon scattering and randomly sampled four-phonon processes, after a fit of force constants to given forces (20 atoms, 375 three-phonon q-points): 3.8 min on 16 vCPUs (Intel Xeon).", "Together these used 7.1 vCPU-hours."]}}